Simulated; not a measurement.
{"formula": "Ag2In3Ga9", "space_group": "Immm", "property": "optical response and colour of a metal", "method": {"name": "r²SCAN", "program": "dft", "known_error": "In our tests on 21 metals, its reflectance near 633 nm missed the measured one by 4 percentage points in the median, but by 19 to 28 in copper, TiN and AuAl₂, and in an earlier test by 38 in VN."}, "notes": ["The spectrum is that of independent particles, without local fields or spin–orbit coupling. The free electrons' damping isn't calculated, but taken as 0.1 eV. The transitions between bands are smeared by 0.1 eV, and their lifetimes, which would smooth peaks and dips, are left out.", "A reflectance is a flat surface's at normal incidence, and the colour is that of its mirror reflection in daylight. They and ε are means over polarisations. The film is free-standing and has that mean ε, and the sunlight is AM1.5G. The sphere is far smaller than the wavelength, and a value for a range is a mean over photon energy.", "The lowest plasmon is taken as the first energy at which ε₁ rises through zero with an ε₂ under 2, or under 5 if that zero is sharp. The strongest peak of energy loss can lie far higher. Over 8 eV ε₁ often grazes zero, so the plasmon can be many eV wide, and another zero could have counted. Its energy hasn't been tested against measurement."], "values": {"unscreened_plasma_energy_of_free_electrons_eV": 6.31, "least_unscreened_plasma_energy_over_polarisations_eV": 5.54, "polarisation_of_plasmon_and_onset": "along a", "lowest_plasmon_eV": 12.89, "interband_onset_eV": null, "reflectance_percent": {"450 nm": 83, "550 nm": 83, "633 nm": 83, "650 nm": 83}, "permittivity_at_633_nm": {"ε1": -40, "ε2": 32}, "interband_ε2": {"0.5 eV": 179, "0.75 eV": 114, "1 eV": 84, "1.25 eV": 70, "1.5 eV": 57, "2 eV": 30, "3 eV": 9.5, "5 eV": 2.2}, "plasmonic_quality_−ε1/ε2_at_633_nm": 1.2, "colour_CIELAB": {"L*": 93, "a*": 0, "b*": 0, "C*": 0}, "sunlight_absorbed_by_an_opaque_piece_percent": 17, "daylight_through_a_10_nm_film_percent": 10, "width_of_hyperbolic_range_eV": 0.0, "absorption_of_a_small_sphere_in_water_um2_per_um3": {"400 to 700 nm": 5.3, "700 to 1350 nm": 1.6}, "mean_interband_ε2_from_800_to_2500_nm": 93}, "structure": {"cell": {"a": 4.241, "b": 10.41, "c": 12.565}, "sites": [["Ag", "4g", 0, 0.2952, 0], ["In", "2b", 0, 0.5, 0.5], ["In", "4j", 0.5, 0, 0.3191], ["Ga", "2c", 0.5, 0.5, 0], ["Ga", "8l", 0, 0.1234, 0.1631], ["Ga", "8l", 0, 0.217, 0.358]], "relaxed_in": "r²SCAN", "starting_structure": "a calculated one from the Alexandria database"}, "ground_state": {"method": "r²SCAN", "program": "dft", "energy_above_hull_meV_per_atom": 86, "magnetic_order": "none"}, "notes_on_the_results": {"notes": ["The free electrons' plasma energy is 6.31 eV (7.2 along a, 6.1 along b and 5.5 along c). The plasmon is given for light polarised along a, where the crystal conducts best. With the transitions between bands, the lowest plasmon lies at 12.89 eV, where that polarisation's ε₁ rises through zero and ε₂, with the free electrons' part, is 0.29.", "For light polarised along a, the ε₂ of the transitions between bands is already over 1 at 0.3 eV, the lowest energy that is looked at, so no onset is given. A clear window, in which it stays under 1 just above the plasmon, is looked for only where the plasmon lies under 5 eV.", "At 633 nm, depending on the polarisation, it reflects 83% along a, 86% along b and 80% along c, a contrast of 5 points by the unrounded values.", "The absorption of a small sphere of it in water has no strong, clear peak between 0.5 and 5 eV, but rises to 80 μm² per μm³ by 5 eV. The sphere's plasmon needs ε₁ near −3.5 and a small ε₂."]}, "run_times": {"this_property": ["r²SCAN single point with independent-particle optics (14 atoms, 288 k-points, 144-point k-mesh for the optics, 180 bands, k·p interpolation between the k-points): 70 s on 16 vCPUs (Intel Xeon)."]}}